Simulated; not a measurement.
{"title": "Selective deposition: Ru(dmbd)(CO)₃ [tricarbonyl(2,3-dimethylbutadiene)ruthenium] on a layer of the inhibitor Hacac [acetylacetone (enol)] on bare Cu(111)", "layer": {"each_molecule_binds_by": "Hacac → C₅H₇O₂* + ½ H₂", "molecules_in_the_full_cell": 4, "molecules_per_nm2": 2.7, "note": "The layer is taken as given here, whether or not it would form and last at a process's temperature."}, "notation": "A star marks what is bound to the surface, and an inhibitor's group is written as its formula in square brackets.", "series": [{"series": "Selective deposition: Ru(dmbd)(CO)₃ [tricarbonyl(2,3-dimethylbutadiene)ruthenium] on a layer of Hacac [acetylacetone (enol)] on each surface", "what_changes": "the surface"}, {"series": "Selective deposition: each precursor on a layer of Hacac [acetylacetone (enol)] on bare Cu(111)", "what_changes": "the precursor"}, {"series": "Selective deposition: Ru(dmbd)(CO)₃ [tricarbonyl(2,3-dimethylbutadiene)ruthenium] on a layer of each inhibitor on bare Cu(111)", "what_changes": "the inhibitor"}], "method": {"slab": "The slab was cut from the bulk crystal, with 4 atomic layers. The lowest 2 are held at the bulk's places. Its pattern was then repeated in a wider cell. Learned potentials proposed the layer's packing. For this record DFT relaxed all but the 54 held atoms of the slab's 164 (Cu₁₀₈C₂₀H₂₈O₈), in a periodic cell of 13.08 by 13.08 Å at 120° (1.48 nm²) that is 30 Å high. Those atoms and that height are the full layer's.", "dft": "Plane-wave PAW DFT, with a cutoff of 540 eV (around which the plane waves fade out), a 2×2 mesh of k-points shifted from Γ by 0.5 and 0.5 of a step, Gaussian smearing of 0.2 eV and a dipole correction. Each gas is one molecule in a box, at the same cutoff. Structures were converged on r²SCAN+rVV10's own forces, to 0.05 eV/Å, or at worst 0.1, unless a doubt says otherwise, by our optimiser, in which a learned potential only chooses the next point. Each energy is then a single point with a search for lower electronic states, magnetic ones included. The values in optB88-vdW and rev-vdW-DF2 are such single points on r²SCAN+rVV10's structures, and not those methods' own minima or saddles.", "search": "The structures were proposed by the potential PET-MAD (PET-MAD-S 1.6, learned from r²SCAN without spin), with D3(BJ) added. For binding, the whole precursor was dropped on the layer from up to 30 starts, and the lowest were briefly annealed with the layer. A reaction's own start counts as bound too, unless the potential's way in to it has a hump that would hinder it. A lower start behind such a hump is noted, or listed as a reaction if it binds by over 1.8 eV. Each search's energies count from the lowest, in DFT, of a few forms of the layer alone, among them any lower one that it had itself made. These reactions were searched, unless a note says otherwise: up to three sorts with the face itself, at the roomiest places that the layer leaves, and the likeliest of a few sorts of attack on the inhibitor. For each, the precursor was lowered into the layer from up to 30 starts, held with its bonds half made, and annealed. The lowest structures were climbed to saddles, or scanned along those bonds. Where the top was low, the precursor was also drawn back out by stages, to look for a higher point on its way in. DFT then converged the best path's top and its products, but didn't follow the path between them. A saddle has a negative curvature in DFT along the reacting bonds, and may have soft unstable motions besides. Where none was reached, the top is a structure that springs held, without the springs' energy, which can lie above or below the true saddle. Where the way in has a top too, the values are for the one whose free energy at 500 K is estimated to be higher, and each rate takes whichever is higher by its own method and temperature. A second learned potential also annealed some of the best structures, and its structure is used where DFT found that clearly lower. A lower pose or path, or another reaction altogether, may exist.", "states": "All of these are r²SCAN+rVV10's, unless a key names another method. An atom's number is its place in the cell, and a bonded neighbour is any atom within about 1.3 times the sum of the covalent radii, which at a saddle can be a mere contact. Energies count from the surface before the step, with any arriving gas far away. The dipole is the whole cell's, and is positive where its positive end is on top. The room above a site is the mean distance to the inhibitors' nearest heavy atom from points 1.5, 3 and 4.5 Å above it, each counted up to 6 Å. Positions are those of the precursor and the atoms that hold it, with the vacuum along +z.", "rates": "Rates are by transition-state theory, from each named method's energies on r²SCAN+rVV10's structures, with a value for each temperature. The spread is the range of the methods' logarithms. rev-vdW-DF2 and optB88-vdW are close kin, so their agreement shows little. Gases are ideal, with their translation, rigid rotation, symmetry number and spin. Estimated vibrations come from a rule of ours, which turns a gas's rigid motions into soft vibrations and is fitted to calculated ones, so their prefactors are only typical ones. On 919 calculated states, most of them outside that fit, it misses the free energy's thermal part by 12% on average (about 13-fold in a rate at 280 °C), and by far more with bulky ligands, so it's shifted to match a like calculated state where there is one. For a bulky precursor that is bonded or reacting on an insulator's layer, that shift instead comes from fits of ours to how tightly its structure is held, made on about 4,000 calculated states. With each face left out in turn, they miss those states' thermal part by 5% on average (about threefold in a rate at 250 °C). They're less sure in the most crowded states, and at a top that is no saddle. On a conductor's layer the same fits are used, and are less sure, since they were made on insulators. They're corrected there by half of their mean miss on the clean face, for that precursor or else for others. Every site is taken to cover 0.2 nm², to match the calculated one, to ignore its neighbours and to trap each molecule that strikes it while it's empty. Desorption follows from that by detailed balance. “At once” marks a constant over kT/h, about 10¹³ s⁻¹, where this theory fails and no spread is given. A reaction's rate is how fast an unreacted site is converted for good, if that were its only reaction. A product can fall back until its by-product leaves, or until a further step uses it up, which is assumed to take a second. Only the time that a site spends unreacted is counted, so a rate can exceed that step's. A reaction with no barrier, whose product lies below the bound molecule, is taken straight from the gas, with no wait as that molecule, so its rate is an upper limit. The rate includes the wait for a molecule, so it can't exceed the collisions, and methods that all reach that limit may still differ on the barrier. Tunnelling, other conformers and a weakly bound molecule's free gliding are left out, so the spread isn't the whole error. These are single steps on an ideal face, and not rates of growth."}, "known_errors": ["A second check judged r²SCAN+rVV10's mean errors by pass marks that we fixed beforehand. Its measurements are mostly of small molecules, and its desorptions mostly of weakly bound ones, near 200 K. The 55 free-energy barriers to desorption from metals were 22% off, mostly too high, which passes, but is no better than guessing one value for all (rev-vdW-DF2 was 30% off, mostly too low, and misses). Without Au and Ag r²SCAN+rVV10's error is 32%, which would miss. The 31 on bare oxides and graphite were 18% off, which passes (rev-vdW-DF2 was 29% off, and misses). The 20 prefactors of desorption were 1.5 decades off, mostly too high, which only just passes, but is no better than guessing one value for all. The 16 free-energy barriers to a first reaction on metals were 26% off, mostly too low, which misses (rev-vdW-DF2 was 26% off, mostly too low, and misses). The 14 free-energy barriers to a layer's decomposition on metals were 51% off, mostly too high, which misses, and is no better than guessing one value for all (rev-vdW-DF2 was 50% off, and misses). The worst was four times too high, in a perfect layer that left its fragments no free site, and 3 more layers gave no value. The 10 chances that a precursor reacts at a collision were 4.2 decades off, too high in 8, which misses, and is no better than guessing one value for all (rev-vdW-DF2 was 4.0 decades off, too high in 8, and misses). About half of those references are our estimates from the dose that saturates a face, whereas the calculation is for its best site. The 12 chances that H₂ or CH₄ reacts at a collision with a metal were 1.6 decades off, too high in 12, which passes (rev-vdW-DF2 was 1.0 decades off, too high in 10, and passes). The 43 full layers' densities were 27% off, which misses. On metals the outcome was right for 42 of 43 molecules that react on heating, and 18 of 27 that leave whole, which misses. Another 5 of its slowest cases hadn't ended. No rate was checked for a precursor of Mo, Ru or Hf, on a native oxide, or for any precursor on a layer.", "The layer is one packing in a small periodic cell, on an ideal slab, and a missing molecule repeats in every cell. A real layer has a range of gaps, and boundaries and dirt, and can spread aside to make room. A co-reactant can also change it, as by hydrolysing a silane's remaining ligands. So these numbers don't say whether a real film grows. No barrier in a layer has been checked against a measurement.", "Forty cases on layers were searched again, from another seed and with twice the effort. In r²SCAN+rVV10, 76 bound states moved by 0.06 eV on average (5% of the binding), and three were lower by 0.2 to 0.9 eV. 126 reactions' tops moved by 0.15 eV (13% of their mean distance from the gas's level): 12 were lower by 0.2 to 1.3 eV, and 14 higher by 0.2 to 1.0. Both searches share their potentials and their rules for sites, and can miss the same path.", "Outside the rates, energies are electronic ones, extrapolated to no smearing, with no zero-point, thermal or entropy terms and no spin–orbit coupling. They hold for this slab and coverage, and the slab's size wasn't varied for this case.", "These are calculated steps on ideal slabs, and no forecast of whether or where a film grows, even where the methods agree. A rule that we built on such steps called 22 of 50 published cases of selective deposition rightly (44%), where always saying “no selectivity” gets 25."], "run_times": ["annealing of the layer with the learned potential PET-MAD and D3(BJ), 2 runs (150 to 164 atoms): 570 to 746 s each on 16 vCPUs (AMD EPYC).", "search for the precursor's poses on the layer with the learned potential PET-MAD and D3(BJ), 2 runs (173 to 187 atoms): 1,561 to 2,062 s each on 16 vCPUs (AMD EPYC).", "search for the precursor's reaction in the layer with the learned potential PET-MAD and D3(BJ), 4 runs (173 to 187 atoms): 4,374 to 4,973 s each on 16 vCPUs (AMD EPYC).", "r²SCAN+rVV10 relaxation of a molecule in the DFT code, with the learned potential PET-MAD choosing the steps (23 atoms): 43 s on 16 vCPUs (AMD EPYC).", "r²SCAN+rVV10 single point of a molecule in the DFT code, with a search for lower electronic states (23 atoms): 45 s on 16 vCPUs (AMD EPYC).", "r²SCAN+rVV10 relaxation, with the learned potential PET-MAD choosing the steps, 16 runs (150 to 187 atoms): 105 to 1,902 s each on 16 vCPUs (AMD EPYC, Intel Xeon).", "anneals by molecular dynamics, and relaxations with a learned potential, and not DFT, 7 runs (173 to 187 atoms): 77 to 202 s each on one shared H100.", "r²SCAN+rVV10 single point, with a search for lower electronic states, 12 runs (150 to 187 atoms): 1,231 to 2,686 s each on 16 vCPUs (AMD EPYC, Intel Xeon).", "r²SCAN+rVV10 search for a saddle in the DFT code, with the learned potential PET-MAD choosing the steps, 6 runs (173 to 187 atoms): 1,037 to 2,854 s each on 16 vCPUs (AMD EPYC, Intel Xeon).", "r²SCAN+rVV10 relaxation of a molecule in the DFT code, with the learned potential PET-MAD choosing the steps (2 atoms): 14 s on 8 vCPUs (AMD EPYC).", "r²SCAN+rVV10 single point of a molecule in the DFT code, with a search for lower electronic states (2 atoms): 18 s on 8 vCPUs (AMD EPYC).", "rev-vdW-DF2 single point, with a search for lower electronic states, 9 runs (150 to 187 atoms): 662 to 3,261 s each on 16 vCPUs (AMD EPYC, Intel Xeon).", "optB88-vdW single point, with a search for lower electronic states, 12 runs (150 to 187 atoms): 613 to 4,661 s each on 16 vCPUs (AMD EPYC, Intel Xeon).", "rev-vdW-DF2 single point of a molecule in the DFT code, with a search for lower electronic states (23 atoms): 19 s on 16 vCPUs (AMD EPYC).", "optB88-vdW single point of a molecule in the DFT code, with a search for lower electronic states (23 atoms): 19 s on 16 vCPUs (AMD EPYC).", "a run of the DFT code that needed more memory, 3 runs (187 atoms): 1,144 to 3,179 s each on 16 vCPUs (AMD EPYC, Intel Xeon).", "rev-vdW-DF2 single point, with a search for lower electronic states, 3 runs (187 atoms): 455 to 672 s each on 32 vCPUs (AMD EPYC, Intel Xeon).", "rev-vdW-DF2 single point of a molecule in the DFT code, with a search for lower electronic states (2 atoms): 12 s on 8 vCPUs (AMD EPYC).", "optB88-vdW single point of a molecule in the DFT code, with a search for lower electronic states (2 atoms): 10 s on 8 vCPUs (AMD EPYC)."]}